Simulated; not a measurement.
{"material": "amorphous SiO₂/largely crystalline HfO₂ with an oxide layer of 75% Ga and 25% Sc", "family": "dipole layers between amorphous silica and largely crystalline hafnia", "design": {"dopant": "Sc", "codopant": "Ga", "share": 75}, "added_cations_1e14_per_cm2": {"Ga": 5.44, "Sc": 1.81}, "method": "Learned potentials made this structure. NEP89 quenched the two films, and PET-MAD relaxed them, and then, with every mass set to 25 u, melted the middle of the stack at 5000 K, held it at 3200 K for 4.5 ps, cooled it to 1400 K in 9 ps and then to 100 K, and relaxed it. r²SCAN at 500 eV (PAW, Γ point, dipole correction) then relaxed it for up to 12 steps, towards 0.12 eV/Å. Atoms tagged 0 stayed where the potentials put them, and those tagged 2 moved as one body. The undoped stacks' and crystalline oxides' values were calculated beforehand in the DFT code, with the same PAW files. A threshold shift is the vacuum step of a blank, which is the same stack with a layer of HfO₂, less this stack's.", "check_against_measurements": "This method missed its check: for six elements, differences between mean shifts were 0.32 V off, where 0.25 was allowed and predicting no change gives 0.44. That supports a large change's direction, and not its size. The other quantities are unchecked. No measured shift was compared for Ga. Measured with Sc alone, in other stacks: −0.05 V for a whole film of its oxide, with fixed charge taken out (Adachi et al., ECS Transactions 11(4), 157, 2007).", "limits": "There is no silicon channel, gate metal or fixed charge, and the layer was put at the interface by hand. The potentials have no explicit long-range electrostatics. PET-MAD's energies favour large dipoles more than r²SCAN's do, so it probably exaggerates differences between layers. The slab's free faces can set its gap. The melt's height is fixed by an assumed volume for each oxide, which the added thickness mostly repeats.", "note": "This is one small glass. Its step scatters from glass to glass by 0.6 to 1.2 V, depending on the layer, so only the mean of many is a prediction. A state's shares are as the DFT code divides it among the atoms, and another division would give other shares.", "zero_of_the_shifts": "The blank only adds HfO₂ to HfO₂, which should shift nothing, yet its vacuum step lies 0.26 ± 0.05 V from that of the stack with no layer, for an unknown cause. So the zero of these shifts is unsure by about that much, and those from the blank were mostly more negative than the measured ones.", "threshold_shift_of_all_cells_V": {"mean": 0.043, "standard_error": 0.068, "cells": 127, "mean_from_the_stack_with_no_layer": 0.308}, "r2SCAN": {"vacuum_step_hafnia_less_silica_eV": -1.724, "slab_gap_eV": 3.913, "highest_filled_state_shares": {"O": 0.94, "Si": 0.0, "Hf": 0.01, "Sc": 0.03, "Ga": 0.02}, "lowest_empty_state_shares": {"O": 0.41, "Si": 0.01, "Hf": 0.53, "Sc": 0.01, "Ga": 0.04}, "threshold_shift_V": 0.726, "largest_force_left_eV_per_angstrom": 0.097, "dopants": {"Ga": {"effective_coordination_number": 3.96, "oxygen_bond_angstrom": 1.862, "share_of_its_oxygens_on_Si": 0.25, "share_of_its_oxygens_on_Hf": 0.55}, "Sc": {"effective_coordination_number": 5.63, "oxygen_bond_angstrom": 2.115, "share_of_its_oxygens_on_Si": 0.08, "share_of_its_oxygens_on_Hf": 0.62}}, "Si_O_Si_bridges": 44, "oxygens_on_one_Si": 8, "O_O_bonds": 0}, "structure_from_the_learned_potentials": {"cell_angstrom": [10.5, 10.5, 29.0], "elements": "O O Si Si Si Si O Si O O O Si O O O O O O O O Si Si Si Si O O O O O O O Si O O O O O O Si O Si O O O Si Si Si Si O O Si Si Si O O O Si O O O O O O Si Si Si O O O O O O Hf O O O Hf O Hf O O Hf Hf O Hf O O O O Hf O Hf Hf O O O O O O O O O O O O O O O O Hf O O Hf Hf O Hf O O O O Hf Hf Hf O Hf Hf Hf Hf O O O O O O Hf O O O O Hf Hf O O Hf Sc O O Ga Ga O Ga O O O O O Ga O O Ga Ga Sc O O", "tags": "01000011111001110101001001000010001001101101101111101111101100010011000011211122222122212221112211222121211111121222211212121221121122211211212111111111111111111111", "positions_angstrom": [[1.488, 1.186, 7.099], [3.781, 1.339, 10.308], [5.208, 3.607, 6.443], [2.001, 6.512, 8.664], [0.108, 1.765, 7.794], [2.524, 10.424, 6.873], [8.806, 2.617, 11.073], [9.095, 3.79, 14.746], [3.724, 3.356, 12.003], [4.21, 0.505, 18.081], [7.678, 3.677, 13.922], [10.142, 4.735, 8.093], [2.964, 9.984, 8.392], [8.694, 0.141, 10.635], [4.92, 9.545, 10.177], [5.749, 1.77, 12.231], [0.076, 7.246, 5.3], [8.268, 0.128, 13.967], [6.92, 10.474, 6.312], [5.96, 9.548, 12.747], [5.449, 0.636, 6.646], [6.545, 5.991, 6.585], [4.326, 4.85, 11.886], [3.738, 6.014, 6.308], [5.057, 3.62, 8.06], [6.729, 3.708, 9.849], [7.717, 6.801, 5.829], [5.443, 2.107, 5.966], [2.614, 6.814, 5.476], [1.752, 9.341, 5.941], [1.892, 7.135, 10.128], [5.653, 4.68, 9.123], [9.348, 0.839, 7.284], [1.266, 7.563, 7.668], [10.008, 8.458, 10.359], [9.539, 5.99, 7.273], [3.376, 6.123, 7.893], [3.348, 0.797, 12.889], [8.187, 3.944, 10.441], [9.103, 8.836, 6.414], [5.75, 8.822, 11.355], [0.147, 1.624, 9.409], [10.342, 3.314, 7.313], [10.307, 3.167, 18.658], [7.271, 4.997, 13.024], [9.23, 7.217, 6.229], [4.168, 1.78, 11.863], [9.881, 6.111, 13.427], [4.644, 5.173, 10.297], [9.157, 4.509, 9.319], [9.75, 1.359, 10.74], [4.172, 0.146, 9.271], [3.346, 7.491, 12.627], [8.041, 5.023, 11.609], [10.417, 6.506, 11.952], [1.88, 8.283, 12.241], [0.734, 7.656, 11.156], [7.96, 9.428, 8.509], [0.172, 1.122, 12.032], [7.249, 8.381, 10.774], [6.523, 4.466, 6.017], [3.907, 4.44, 5.88], [3.986, 0.092, 6.126], [8.489, 9.154, 10.048], [1.427, 7.761, 6.051], [8.323, 10.082, 7.082], [5.696, 5.047, 12.76], [4.677, 7.638, 11.707], [5.176, 6.732, 6.118], [1.083, 5.178, 8.704], [6.45, 5.825, 8.235], [5.37, 0.556, 8.265], [7.389, 1.612, 19.411], [4.645, 5.943, 17.776], [7.561, 4.228, 21.878], [10.156, 4.53, 13.749], [5.668, 9.48, 18.471], [9.292, 5.64, 19.987], [7.562, 8.009, 23.257], [0.566, 6.762, 21.676], [4.061, 4.233, 21.888], [5.812, 5.344, 22.161], [4.06, 8.012, 23.263], [9.298, 0.584, 19.809], [5.812, 0.1, 22.17], [0.562, 4.232, 21.887], [9.311, 1.463, 23.65], [5.716, 2.885, 19.775], [2.31, 1.468, 23.657], [4.061, 2.764, 23.281], [5.812, 1.465, 23.647], [0.438, 6.948, 19.568], [7.607, 7.131, 19.597], [1.169, 1.07, 17.674], [2.312, 9.16, 23.694], [2.311, 3.912, 23.7], [0.753, 8.676, 18.348], [0.748, 0.341, 14.653], [9.308, 3.908, 23.699], [0.564, 9.486, 21.877], [4.054, 1.514, 21.694], [8.493, 7.989, 15.936], [2.31, 6.717, 23.641], [2.487, 2.962, 19.684], [7.56, 1.51, 21.692], [6.142, 0.734, 15.211], [7.642, 8.826, 18.374], [5.794, 5.508, 20.033], [7.686, 3.275, 18.314], [5.934, 4.33, 18.282], [0.114, 6.153, 17.747], [4.05, 6.762, 21.677], [2.652, 10.127, 14.32], [0.563, 8.01, 23.262], [5.814, 9.156, 23.689], [2.312, 0.106, 22.175], [7.562, 9.483, 21.871], [2.339, 0.29, 19.934], [9.359, 8.191, 19.98], [4.06, 9.487, 21.878], [2.432, 9.952, 17.787], [0.561, 2.763, 23.282], [4.038, 1.8, 19.661], [9.313, 6.713, 23.629], [0.837, 1.876, 19.584], [9.312, 5.344, 22.161], [2.311, 5.35, 22.166], [4.141, 6.78, 19.54], [6.792, 0.642, 17.766], [5.815, 3.91, 23.7], [5.592, 8.751, 16.544], [5.815, 0.329, 20.105], [5.81, 6.716, 23.628], [0.563, 1.515, 21.695], [7.561, 2.761, 23.278], [2.277, 6.096, 19.951], [5.983, 6.08, 15.394], [9.31, 9.153, 23.687], [2.576, 6.435, 16.085], [0.89, 7.311, 16.26], [9.313, 0.1, 22.17], [5.778, 8.031, 19.884], [7.56, 6.756, 21.674], [4.479, 7.109, 16.045], [7.584, 9.758, 16.005], [1.914, 9.041, 16.071], [9.303, 10.428, 16.942], [4.977, 1.393, 16.43], [0.034, 1.051, 16.252], [4.877, 3.025, 17.213], [9.424, 9.556, 18.634], [8.201, 6.226, 13.706], [3.203, 5.861, 12.545], [3.61, 8.18, 14.102], [3.679, 8.435, 18.429], [9.694, 2.318, 15.108], [6.53, 0.633, 13.408], [7.453, 5.924, 17.921], [3.365, 0.589, 15.82], [9.843, 0.869, 13.59], [7.696, 6.396, 15.956], [9.231, 4.629, 18.107], [0.146, 7.028, 14.479], [8.82, 4.751, 16.026]]}, "structure_after_r2SCAN": {"cell_angstrom": [10.5, 10.5, 29.0], "elements": "O O Si Si Si Si O Si O O O Si O O O O O O O O Si Si Si Si O O O O O O O Si O O O O O O Si O Si O O O Si Si Si Si O O Si Si Si O O O Si O O O O O O Si Si Si O O O O O O Hf O O O Hf O Hf O O Hf Hf O Hf O O O O Hf O Hf Hf O O O O O O O O O O O O O O O O Hf O O Hf Hf O Hf O O O O Hf Hf Hf O Hf Hf Hf Hf O O O O O O Hf O O O O Hf Hf O O Hf Sc O O Ga Ga O Ga O O O O O Ga O O Ga Ga Sc O O", "tags": "01000011111001110101001001000010001001101101101111101111101100010011000011211122222122212221112211222121211111121222211212121221121122211211212111111111111111111111", "positions_angstrom": [[1.488, 1.186, 7.099], [3.76, 1.371, 10.263], [5.208, 3.607, 6.443], [2.001, 6.512, 8.664], [0.108, 1.765, 7.794], [2.524, 10.424, 6.873], [8.833, 2.698, 11.12], [9.073, 3.954, 14.697], [3.684, 3.434, 11.952], [4.184, 0.71, 18.001], [7.656, 3.822, 13.884], [10.142, 4.735, 8.093], [2.964, 9.984, 8.392], [8.638, 0.239, 10.595], [4.921, 9.573, 10.197], [5.718, 1.856, 12.154], [0.076, 7.246, 5.3], [8.233, 0.301, 13.952], [6.92, 10.474, 6.312], [5.973, 9.64, 12.759], [5.449, 0.636, 6.646], [6.545, 5.991, 6.585], [4.295, 4.926, 11.854], [3.738, 6.014, 6.308], [5.057, 3.62, 8.06], [6.718, 3.709, 9.865], [7.717, 6.801, 5.829], [5.443, 2.107, 5.966], [2.614, 6.814, 5.476], [1.752, 9.341, 5.941], [1.886, 7.175, 10.11], [5.653, 4.68, 9.123], [9.348, 0.839, 7.284], [1.266, 7.563, 7.668], [10.035, 8.595, 10.34], [9.539, 5.99, 7.273], [3.376, 6.123, 7.893], [3.318, 0.889, 12.835], [8.176, 3.989, 10.442], [9.103, 8.836, 6.414], [5.776, 8.887, 11.379], [0.138, 1.656, 9.407], [10.342, 3.314, 7.313], [10.179, 3.31, 18.681], [7.239, 5.127, 12.973], [9.23, 7.217, 6.229], [4.137, 1.86, 11.799], [9.847, 6.26, 13.371], [4.638, 5.225, 10.269], [9.139, 4.524, 9.305], [9.734, 1.418, 10.73], [4.172, 0.146, 9.271], [3.345, 7.579, 12.594], [8.005, 5.121, 11.558], [10.399, 6.632, 11.904], [1.896, 8.389, 12.187], [0.744, 7.762, 11.115], [7.96, 9.428, 8.509], [0.168, 1.135, 12.004], [7.272, 8.45, 10.805], [6.523, 4.466, 6.017], [3.907, 4.44, 5.88], [3.986, 0.092, 6.126], [8.49, 9.228, 10.049], [1.427, 7.761, 6.051], [8.323, 10.082, 7.082], [5.659, 5.131, 12.736], [4.714, 7.693, 11.733], [5.176, 6.732, 6.118], [1.083, 5.178, 8.704], [6.45, 5.825, 8.235], [5.37, 0.556, 8.265], [7.368, 1.822, 19.321], [4.612, 6.146, 17.712], [7.535, 4.433, 21.805], [10.131, 4.68, 13.691], [5.639, 9.676, 18.414], [9.256, 5.829, 19.914], [7.536, 8.214, 23.184], [0.54, 6.967, 21.602], [4.035, 4.438, 21.814], [5.786, 5.549, 22.088], [4.033, 8.216, 23.19], [9.262, 0.749, 19.758], [5.786, 0.305, 22.096], [0.535, 4.437, 21.814], [9.285, 1.668, 23.576], [5.677, 3.088, 19.682], [2.284, 1.672, 23.584], [4.035, 2.968, 23.208], [5.785, 1.67, 23.574], [0.411, 7.127, 19.495], [7.566, 7.316, 19.527], [1.144, 1.261, 17.61], [2.285, 9.365, 23.621], [2.285, 4.117, 23.627], [0.736, 8.854, 18.296], [0.714, 0.484, 14.616], [9.282, 4.113, 23.626], [0.538, 9.691, 21.804], [4.028, 1.719, 21.621], [8.461, 8.171, 15.868], [2.284, 6.922, 23.567], [2.447, 3.146, 19.61], [7.534, 1.715, 21.619], [6.087, 0.904, 15.158], [7.599, 9.01, 18.306], [5.769, 5.706, 19.956], [7.629, 3.476, 18.204], [5.888, 4.522, 18.187], [0.107, 6.304, 17.689], [4.023, 6.967, 21.604], [2.606, 10.248, 14.269], [0.537, 8.215, 23.189], [5.787, 9.361, 23.616], [2.285, 0.311, 22.102], [7.535, 9.688, 21.798], [2.324, 0.484, 19.866], [9.324, 8.366, 19.906], [4.034, 9.692, 21.804], [2.41, 10.135, 17.712], [0.535, 2.968, 23.208], [4.011, 1.995, 19.588], [9.286, 6.918, 23.556], [0.811, 2.054, 19.522], [9.285, 5.548, 22.088], [2.285, 5.555, 22.093], [4.112, 6.98, 19.471], [6.77, 0.834, 17.708], [5.788, 4.114, 23.627], [5.55, 8.92, 16.489], [5.785, 0.539, 20.034], [5.783, 6.92, 23.554], [0.537, 1.72, 21.621], [7.535, 2.966, 23.204], [2.251, 6.286, 19.893], [5.956, 6.244, 15.331], [9.284, 9.358, 23.614], [2.542, 6.599, 16.037], [0.864, 7.461, 16.202], [9.287, 0.305, 22.097], [5.747, 8.226, 19.819], [7.534, 6.961, 21.6], [4.454, 7.28, 15.968], [7.55, 9.936, 15.957], [1.888, 9.188, 16.014], [9.277, 10.595, 16.896], [4.911, 1.586, 16.344], [0.005, 1.213, 16.198], [4.836, 3.222, 17.118], [9.382, 9.731, 18.577], [8.166, 6.373, 13.628], [3.175, 5.952, 12.506], [3.587, 8.288, 14.064], [3.643, 8.643, 18.393], [9.672, 2.486, 15.062], [6.493, 0.762, 13.367], [7.423, 6.121, 17.842], [3.32, 0.731, 15.752], [9.81, 1.019, 13.559], [7.668, 6.581, 15.89], [9.191, 4.813, 18.044], [0.111, 7.178, 14.423], [8.805, 4.937, 15.96]]}, "run_times": ["melt and quench of 2 cells with the learned potential PET-MAD, 64 runs (164 atoms): 2,055 to 5,384 s each on 4 vCPUs (AMD EPYC, Intel Xeon).", "r²SCAN relaxation, 128 runs (164 atoms): 103 to 858 s each on 16 vCPUs (AMD EPYC, Intel Xeon).", "HSE06 single point, 4 runs (164 atoms): 388 to 704 s each on 16 vCPUs (AMD EPYC, Intel Xeon)."]}